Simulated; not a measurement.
{"formula": "Ga13Sn3", "space_group": "Amm2", "property": "relaxed structure and formation energy", "method": {"name": "r²SCAN", "program": "dft", "known_error": "On alloys and other crystals with few anions or none in our tests, it missed measured formation enthalpies by 0.05 eV per atom and volumes by 1.5% on average. Its competing phases and elements may have used any of our builds. Put on one zero, their energies agreed within 0.13 meV per atom in nine of ten, but about one magnetic run in fifty ended in another state."}, "notes": ["DFT took every step of the relaxation. No distortion of lower symmetry was looked for, except any that an order of spins or orbitals brings, so the crystal may be unstable against one.", "The values with spin–orbit coupling rest on a further run, with no atom moved. All the others leave it out.", "The hull is built from a list of measured and predicted phases of these elements, in the same method. Most of those were relaxed by a learned potential and then loosely by DFT, which in a few left the potential's cell as it was.", "The states at the Fermi level are averaged over about 0.1 eV.", "A label such as Ga1 counts that element's sites, in the structure's order.", "The formation energy is relative to α-Ga and grey Sn.", "r²SCAN puts grey tin, the reference for Sn, about 0.1 eV per atom too far below white tin, the metal (against the real difference in Mehl et al., arXiv:2010.07168). So a metal's formation energy can be about 0.1 eV too high for each Sn atom, as our fit to measured intermetallics also finds, with a wide scatter. That changes its energy above the hull only where elemental Sn is a competing phase."], "caution": "Some of these results are doubtful; see the notes after them.", "values": {"formation_energy_eV_per_atom": 0.143, "energy_above_hull_meV_per_atom": 143, "cohesive_energy_eV_per_atom": 2.77, "band_gap_eV": 0.0, "states_at_fermi_level_per_eV_per_atom": 0.39, "unenhanced_sommerfeld_coefficient_mJ_per_K2_per_mol_of_atoms": 0.91, "density_g_per_cm3": 6.47, "volume_Å3_per_atom": 20.26, "magnetic_order": "none", "formation_energy_with_spin_orbit_eV_per_atom": 0.144, "band_gap_with_spin_orbit_eV": 0.0, "states_at_fermi_level_with_spin_orbit_per_eV_per_atom": 0.39, "dimensions_of_bonding": 3, "is_polar": true, "nearest_neighbours_Å": {"Ga–Ga": 2.7, "Ga–Sn": 2.9}, "neighbours": {"Ga1, Ga5 and Ga7": "6 Ga at 2.71 to 2.99 Å and 2 Sn at 2.92 to 3.17 Å", "Ga2": "8 Ga (2 at 2.70, 4 at 2.74 and 2 at 2.78 Å)", "Ga3": "6 Ga (4 at 2.72 and 2 at 3.15 Å) and 2 Sn at 3.07 Å", "Ga4": "8 Ga at 2.70 to 3.08 Å and 1 Sn at 3.09 Å", "Ga6": "6 Ga at 2.71 to 3.33 Å and 3 Sn (1 at 2.90 and 2 at 2.95 Å)", "Sn1": "8 Ga (2 at 2.90, 4 at 2.92 and 2 at 3.09 Å)", "Sn2": "8 Ga at 2.95 to 3.17 Å"}, "shortest_distances_of_other_pairs_Å": {"Sn–Sn": 3.72}, "lowest_mixture_of_other_formulas": [{"formula": "Ga", "share_of_atoms": 0.812}, {"formula": "Sn", "share_of_atoms": 0.188}], "energy_above_that_mixture_meV_per_atom": 143}, "structure": {"cell": {"a": 7.664, "b": 7.587, "c": 11.152}, "sites": [["Ga", "2a", 0, 0, -0.0825], ["Ga", "2a", 0, 0, 0.4329], ["Ga", "2b", 0.5, 0, 0.5], ["Ga", "4c", 0.2012, 0, 0.2342], ["Ga", "4d", 0, 0.2367, 0.1063], ["Ga", "4e", 0.5, 0.2196, 0.2608], ["Ga", "8f", 0.2602, 0.2515, 0.9379], ["Sn", "2b", 0.5, 0, 0.048], ["Sn", "4c", 0.2426, 0, 0.7114]], "relaxed_in": "r²SCAN", "before_relaxation": {"source": "a calculated one from the Alexandria database", "space_group": "Amm2", "cell": {"a": 8.305, "b": 7.88, "c": 10.205}, "sites": [["Ga", "2a", 0, 0, 0], ["Ga", "2a", 0, 0, 0.4544], ["Ga", "2b", 0.5, 0, 0.46], ["Ga", "4c", 0.2429, 0, 0.2165], ["Ga", "4d", 0, 0.2464, 0.2234], ["Ga", "4e", 0.5, 0.2367, 0.2507], ["Ga", "8f", 0.2344, 0.2435, 0.9417], ["Sn", "2b", 0.5, 0, 0.0036], ["Sn", "4c", 0.2587, 0, 0.6792]]}}, "notes_on_the_results": {"notes": ["The crystal's relaxation moved far from the starting structure.", "Started from a learned potential's guess instead, DFT relaxes the crystal into another form, which isn't clearly lower.", "Another structure of this formula, one from Alexandria in space group Amm2 too but with its atoms arranged differently, lies 15 meV per atom above the crystal.", "No moments survive from a start with parallel spins."]}, "run_times": {"relaxation_and_ground_state": ["The learned potential PET-MAD, first guess at the structure, which DFT may not use (16 atoms): 21 s on 4 vCPUs (AMD EPYC).", "r²SCAN single point, 4 runs (16 atoms): from 26 s (32 k-points, spin-polarised) to 35 s (128 k-points, light settings) on 4 vCPUs (Intel Xeon), summing to 2.1 min.", "r²SCAN single point, 4 runs (16 atoms): from 22 s (128 k-points, spin-polarised, light settings) to 33 s (300 k-points) on 16 vCPUs (Intel Xeon), summing to 1.8 min.", "r²SCAN relaxation, 6 runs (16 atoms): from 12 s (48 k-points, 7 steps) to 2.2 min (300 k-points, 8 steps) on 16 vCPUs (Intel Xeon), summing to 6.5 min.", "r²SCAN single point with band energies (16 atoms, 144 k-points, bands at 140 k-points): 42 s on 16 vCPUs (Intel Xeon).", "r²SCAN single point with density of states (16 atoms, 64 k-points, 512-point k-mesh for the density of states): 28 s on 16 vCPUs (Intel Xeon).", "r²SCAN+SOC single point with density of states (16 atoms, 64 k-points, 512-point k-mesh for the density of states): 1.9 min on 16 vCPUs (Intel Xeon).", "Together these used 3.2 vCPU-hours."]}}